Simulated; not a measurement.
{"material": "Al0.75Sc0.25N with Ga on 8.33% of the cation sites, as a (0001) film at 0% biaxial strain", "wanted": "its permittivity, stiffness and piezoelectric constants", "series": ["Al0.75Sc0.25N with 4 X on cation sites, in a cell of 48 formula units, as a film at 0% strain: the element X changes", "Al0.75Sc0.25N with n Ga on cation sites, in a cell of 48 formula units, as a film at 0% strain: the number n changes", "Al0.75Sc0.25N with 4 Ga on cation sites, in a cell of 48 formula units, as a film: the strain changes"], "method": "Plane-wave PAW DFT in our DFT code, at 0 K, in a neutral periodic cell of 48 formula units, Al32Sc12Ga4N48, with a smooth cutoff centred at 570 eV (510 in HSE06). Structures were searched with the learned potential PET-MAD, and relaxed on the forces of r²SCAN+rVV10. The cations are in one fixed quasi-random arrangement. The film is a bulk cell with no surfaces, whose plane is held at this strain from the same composition's stress-free wurtzite phase (positive is tensile). Its height is free. Values in r²SCAN, PBEsol and LDA are each relaxed again in that functional, on its own lattice. Gaps are between the last filled and the first empty level on four k-points that include Γ, after a search for lower electronic states, and HSE06's are on the r²SCAN+rVV10 structures. Optical permittivities and Born charges are by perturbation theory, on k-points that our DFT code refines. The ions' harmonic response, the stiffness and the Berry phases are by finite differences on the k-point (¼, ¼, ¼).", "definitions": "Permittivities are relative and at fixed strain, stiffnesses are at fixed field, and piezoelectric constants are the proper ones. All are those of one domain, with no part from moving walls, hopping defects or a change of phase. Axis 3 is c, from a cation to the anion that it bonds along c, and the tensors are averaged about it. d33f = e33/C33 and e31f = e31 − e33·C13/C33 are a clamped film's, kt² = e33²/(e33² + ε₀·ε33·C33), and the sound speed is the longitudinal one at open circuit. Stiffnesses are the slopes of the stress in the strained state, and C13 is that of σ3. The effective polar frequency is that at which one vibration with all the Born charges' strength would give the ions' part of the permittivity. The shifts are means along axis 3, for a field or a strain along it, and linearity is tested only there. Coordinations are Hoppe's effective ones.", "known_errors": ["Mean errors of r²SCAN+rVV10 against measurements at room temperature, with marks that were set beforehand: undoped wurtzites' stiffness, 5% on 15 values (mark 10%); undoped wurtzites' piezoelectric constants, 17% on 6 values (mark 20%); undoped wurtzites' static permittivity, 8% on 5 values (mark 15%); AlScN's stiffness, 5% on 14 values (mark 10%) and 8% on 6 changes with doping (mark 50%); AlScN's piezoelectric constants e, 10% on 11 values (mark 20%) and 22% on 2 changes with doping (mark 50%); AlScN's piezoelectric constants d, 13% on 7 values (mark 30%); d33 in wurtzite alloys other than AlScN, 57% on 4 values (mark 30%), which misses; their gain in d33, 37% on 6 changes with doping (mark 50%); AlN alloys' coupling, 36% on 7 values (mark 30%) and 65% on 2 changes with doping (mark 50%), which misses; AlN alloys' sound speed, 6% on 5 values (mark 7%) and 20% on 3 changes with doping (mark 50%); AlN alloys' static permittivity, 19% on 8 values (mark 20%); wurtzites' optical permittivity, 12% on 11 values (mark 10%) and 37% on 5 changes with doping (mark 50%), which misses.", "For AlN and its alloys alone, the sizes were off by these amounts: static permittivity −35 to +15% (9 values); constants e −13 to +24% (14 values); constants d −22 to +28% (9 values); coupling −4 to +94% (7 values); stiffness −16 to +14% (19 values); optical permittivity −6 to −3% (3 values).", "Most alloys' measured values are films' or resonators', and laboratories differ by up to about half, so that error may not all be the method's. Strained films, GaN's piezoelectric constants and hosts other than AlN, GaN and ZnO weren't checked against measurements.", "Against denser k-meshes, in three alloys, the semilocal permittivities, stiffnesses and e33 moved by 0.2% at most, and the shears' e by under 2%.", "In 8 polar cells VASP, along our DFT code's patterns of shifts, differed on average by 12.6% in the ions' part of ε33, 1.2% in e33 and 0.3% in C33.", "In 12 nitride alloys, the standard deviation between two or three quasi-random arrangements was 0 to 8% in e33, 1 to 12% in d33f and 0 to 5% in ε33."], "phases": {"wurtzite": {"static_permittivity_33": {"r²SCAN+rVV10": 11.97, "r²SCAN": 11.99, "PBEsol": 12.76, "LDA": 12.51}, "static_permittivity_11": {"r²SCAN+rVV10": 9.2, "r²SCAN": 9.23, "PBEsol": 9.75, "LDA": 9.54}, "optical_permittivity_33": {"r²SCAN+rVV10": 5.09, "r²SCAN": 5.07, "PBEsol": 5.57, "LDA": 5.49}, "optical_permittivity_11": {"r²SCAN+rVV10": 4.88, "r²SCAN": 4.86, "PBEsol": 5.3, "LDA": 5.24}, "e33_C_per_m2": {"r²SCAN+rVV10": 2.12, "r²SCAN": 2.05, "PBEsol": 2.21, "LDA": 2.34}, "e31_C_per_m2": {"r²SCAN+rVV10": -0.69, "r²SCAN": -0.66, "PBEsol": -0.71, "LDA": -0.75}, "e15_C_per_m2": {"r²SCAN+rVV10": -0.28, "r²SCAN": -0.26, "PBEsol": -0.29, "LDA": -0.3}, "d33f_pm_per_V": {"r²SCAN+rVV10": 8.32, "r²SCAN": 7.97, "PBEsol": 9.51, "LDA": 9.76}, "e31f_C_per_m2": {"r²SCAN+rVV10": -1.76, "r²SCAN": -1.66, "PBEsol": -1.91, "LDA": -2.07}, "thickness_coupling_kt2_percent": {"r²SCAN+rVV10": 14.3, "r²SCAN": 13.3, "PBEsol": 15.7, "LDA": 17.1}, "C33_GPa": {"r²SCAN+rVV10": 255, "r²SCAN": 257, "PBEsol": 232, "LDA": 239}, "C11_GPa": {"r²SCAN+rVV10": 328, "r²SCAN": 327, "PBEsol": 309, "LDA": 324}, "C12_GPa": {"r²SCAN+rVV10": 148, "r²SCAN": 145, "PBEsol": 144, "LDA": 154}, "C13_GPa": {"r²SCAN+rVV10": 128, "r²SCAN": 125, "PBEsol": 126, "LDA": 135}, "C44_GPa": {"r²SCAN+rVV10": 103, "r²SCAN": 103, "PBEsol": 95, "LDA": 99}, "sound_speed_along_c_km_per_s": {"r²SCAN+rVV10": 9.09, "r²SCAN": 9.09, "PBEsol": 8.76, "LDA": 8.85}, "gap_eV": {"r²SCAN+rVV10": 3.94, "r²SCAN": 3.98, "PBEsol": 3.46, "LDA": 3.43, "HSE06": 4.82}, "lattice_constants_A": {"r²SCAN+rVV10": [3.224, 5.026], "r²SCAN": [3.227, 5.038], "PBEsol": [3.229, 5.021], "LDA": [3.204, 4.973]}, "what_explains_them_in_r²SCAN+rVV10": {"c_over_a": 1.559, "mean_u": 0.3895, "least_and_most_buckling_of_a_column_A": [0.35, 0.64], "volume_per_cation_site_A3": 22.62, "density_g_per_cm3": 3.601, "by_element": {"Al": {"coordination": 4.0, "bond_A": 1.901, "bader_charge_e": 2.5, "born_charge_11_33_e": [2.61, 2.73], "shift_against_N_pm_per_MV_per_cm": 0.24, "shift_against_N_pm_per_percent_of_strain": 0.94}, "Ga": {"coordination": 4.0, "bond_A": 1.956, "bader_charge_e": 1.64, "born_charge_11_33_e": [2.65, 2.76], "shift_against_N_pm_per_MV_per_cm": 0.29, "shift_against_N_pm_per_percent_of_strain": 0.97}, "Sc": {"coordination": 4.0, "bond_A": 2.073, "bader_charge_e": 1.89, "born_charge_11_33_e": [2.99, 3.25], "shift_against_N_pm_per_MV_per_cm": 0.43, "shift_against_N_pm_per_percent_of_strain": 2.33}, "N": {"coordination": 3.8, "bond_A": 1.934, "bader_charge_e": -2.27, "born_charge_11_33_e": [-2.71, -2.86]}}, "mean_stress_in_the_plane_GPa": 0.0, "effective_polar_frequency_11_33_per_cm": [617, 516], "ions'_part_of_the_permittivity_33": {"linear": 6.87, "between fields of ±1 MV/cm": 6.86}, "with_the_ions_clamped": {"e33_C_per_m2": -0.55, "C33_GPa": 390}, "ions'_part_of_e33_C_per_m2": {"linear": 2.67, "between strains of ±0.5%": 2.67}}}}, "changes": {"from": "Al0.75Sc0.25N with Ga on 8.33% of the cation sites, stress-free", "the wurtzite phase's static permittivity along c": {"r²SCAN+rVV10": 0.0, "r²SCAN": 0.0, "PBEsol": 0.0, "LDA": 0.0, "methods_agree_on_the_sign": "too close to tell"}, "the wurtzite phase's e33, in C/m²": {"r²SCAN+rVV10": 0.0, "r²SCAN": 0.0, "PBEsol": 0.0, "LDA": 0.01, "methods_agree_on_the_sign": "too close to tell"}, "the wurtzite phase's d33 with its plane clamped, in pm/V": {"r²SCAN+rVV10": 0.0, "r²SCAN": 0.01, "PBEsol": 0.0, "LDA": 0.04, "methods_agree_on_the_sign": "too close to tell"}, "the wurtzite phase's thickness coupling kt², in %": {"r²SCAN+rVV10": 0.0, "r²SCAN": 0.0, "PBEsol": 0.0, "LDA": 0.1, "methods_agree_on_the_sign": "too close to tell"}, "the wurtzite phase's C33, in GPa": {"r²SCAN+rVV10": 0, "r²SCAN": 0, "PBEsol": -1, "LDA": -1, "methods_agree_on_the_sign": "too close to tell"}}, "r²SCAN+rVV10_structure_of_the_wurtzite_phase": {"cell_A": [[9.671, 0.0, 0.0], [0.0, 11.167, 0.0], [0.0, 0.0, 10.053]], "fractional_positions": {"Al": "0.9989 0.0040 0.0002; 0.1608 0.2510 0.0035; 0.9985 0.1630 0.2513; 0.1620 0.4118 0.2491; 0.9934 0.0014 0.5022; 0.1535 0.2529 0.4995; 0.9945 0.1670 0.7518; 0.0002 0.4995 0.9998; 0.1567 0.9206 0.2575; 0.9947 0.4983 0.5029; 0.1567 0.7534 0.5068; 0.9907 0.6656 0.7482; 0.1586 0.9197 0.7472; 0.3297 0.1729 0.2617; 0.5026 0.4088 0.2588; 0.5092 0.2480 0.4991; 0.3325 0.4962 0.0094; 0.5020 0.7494 0.9976; 0.5070 0.9213 0.2576; 0.5102 0.7517 0.5052; 0.5045 0.9137 0.7457; 0.8368 0.2464 0.0009; 0.6696 0.1609 0.2577; 0.6745 0.9978 0.5039; 0.8342 0.2488 0.5024; 0.6750 0.1634 0.7466; 0.8378 0.7498 0.9981; 0.8376 0.9201 0.2532; 0.6763 0.5020 0.5040; 0.8339 0.7513 0.5035; 0.6763 0.6721 0.7523; 0.8397 0.9157 0.7486", "Ga": "0.1585 0.4153 0.7543; 0.0015 0.6703 0.2547; 0.8370 0.4152 0.7532; 0.6668 0.5027 0.9991", "Sc": "0.1559 0.7508 0.9906; 0.3301 0.9997 0.0061; 0.5031 0.2525 0.0023; 0.3326 0.9954 0.4838; 0.3281 0.1648 0.7364; 0.5060 0.4173 0.7405; 0.3322 0.6726 0.2443; 0.3280 0.4966 0.4853; 0.3337 0.6690 0.7425; 0.6731 0.9953 0.9927; 0.8357 0.4125 0.2438; 0.6692 0.6715 0.2438", "N": "0.9996 0.0029 0.1914; 0.1622 0.2472 0.1948; 0.9957 0.1638 0.4407; 0.1448 0.4108 0.4356; 0.9972 0.0049 0.6909; 0.1459 0.2530 0.6868; 0.9992 0.1682 0.9425; 0.1653 0.4165 0.9509; 0.0131 0.5064 0.1865; 0.1585 0.7636 0.1956; 0.9972 0.6642 0.4502; 0.1452 0.9119 0.4441; 0.9983 0.5039 0.6914; 0.1479 0.7560 0.6988; 0.9831 0.6550 0.9348; 0.1548 0.9269 0.9345; 0.3315 0.0035 0.2254; 0.5018 0.2438 0.2118; 0.3296 0.1840 0.4533; 0.5185 0.4123 0.4498; 0.3325 0.9828 0.6931; 0.5155 0.2398 0.6874; 0.3217 0.1741 0.9443; 0.4960 0.4271 0.9457; 0.3339 0.4839 0.2058; 0.5005 0.7682 0.1843; 0.3326 0.6844 0.4588; 0.5201 0.9110 0.4443; 0.3218 0.4935 0.6879; 0.5182 0.7528 0.6920; 0.3408 0.6591 0.9583; 0.4979 0.9062 0.9327; 0.6697 0.9999 0.2016; 0.8326 0.2340 0.1898; 0.6721 0.1621 0.4468; 0.8337 0.4141 0.4512; 0.6727 0.9978 0.6969; 0.8344 0.2473 0.6912; 0.6799 0.1710 0.9335; 0.8376 0.4121 0.9531; 0.6537 0.4938 0.1924; 0.8452 0.7613 0.1864; 0.6711 0.6659 0.4501; 0.8350 0.9153 0.4441; 0.6821 0.5121 0.6927; 0.8351 0.7540 0.6919; 0.6702 0.6725 0.9459; 0.8508 0.9092 0.9366"}}, "run_times": ["one phase's search with PET-MAD, and its r²SCAN+rVV10 relaxations in our DFT code, 2 runs (96 atoms): 196 to 245 s each on 8 vCPUs (AMD EPYC).", "one phase's r²SCAN+rVV10 relaxations in our DFT code as a clamped film, with starts and steps from PET-MAD (96 atoms): 140 s on 8 vCPUs (Intel Xeon).", "r²SCAN+rVV10 relaxations and responses to fields and strains, for 1 phase, in our DFT code (96 atoms): 1,424 s on 16 vCPUs (Intel Xeon Platinum 8375C).", "the phases relaxed again in r²SCAN, in our DFT code, with steps from PET-MAD (96 atoms): 62 s on 8 vCPUs (AMD EPYC).", "r²SCAN relaxations and responses to fields and strains, for 1 phase, in our DFT code (96 atoms): 580 s on 16 vCPUs (Intel Xeon).", "the phases relaxed again in PBEsol, in our DFT code, with steps from PET-MAD (96 atoms): 104 s on 8 vCPUs (Intel Xeon).", "PBEsol relaxations and responses to fields and strains, for 1 phase, in our DFT code (96 atoms): 238 s on 16 vCPUs (AMD EPYC).", "the phases relaxed again in LDA, in our DFT code, with steps from PET-MAD (96 atoms): 53 s on 8 vCPUs (AMD EPYC).", "LDA relaxations and responses to fields and strains, for 1 phase, in our DFT code (96 atoms): 380 s on 16 vCPUs (Intel Xeon).", "HSE06 single points in our DFT code, with a search for lower electronic states (96 atoms): 197 s on 16 vCPUs (Intel Xeon 6975P-C)."]}